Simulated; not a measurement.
{"formula": "CdIrTeO6", "space_group": "P-31c", "property": "effective masses", "method": {"name": "r²SCAN without spin–orbit coupling or phonons, as the bare bands' conductivity masses, averaged over each edge's carriers at 300 K", "program": "The DFT code and BoltzTraP2 26.3.1", "known_error": "We have no test on magnets, whose masses depend strongly on the functional."}, "notes": ["A carrier's mass is the harmonic mean over directions.", "The distance to the next band is the least at one k-point, among the states within 0.1 eV of the edge.", "The masses are averaged over magnetic domains.", "A density-of-states mass is that of one band with both spins which would hold as many carriers.", "Spin–orbit coupling on its heavy atoms can change the masses markedly.", "The moments are held in their order, which a real crystal may have lost at 300 K. Another order, even of nearly the same energy, can halve or double a heavy mass.", "Coordinates of k are in the reciprocal axes of the conventional cell.", "The remaining notes are on the crystal's structure and ground state.", "The magnetic orders were compared without spin–orbit coupling, which is strong on Ir, and can change which is lowest.", "r²SCAN can choose the wrong magnetic order, or give one to a crystal that really has none."], "caution": "Some of these results are doubtful; see the notes after them.", "values": {"electron_mass_mₑ": 2.6, "electron_masses_by_direction_mₑ": {"in the ab plane": 2.0, "along c": 6.8}, "electron_density_of_states_mass_mₑ": 2.4, "effective_density_of_conduction_states_at_300_K_per_cm3": 9.1e+19, "conduction_bottom_at": "near k = (0.22, 0.23, 0.16)", "distance_to_the_next_conduction_band_of_its_spin_eV": 0.0, "distance_to_the_conduction_bottom_of_the_other_spin_eV": 1.04, "hole_mass_mₑ": 2.5, "hole_masses_by_direction_mₑ": {"in the ab plane": 1.8, "along c": 10}, "hole_density_of_states_mass_mₑ": 5.7, "effective_density_of_valence_states_at_300_K_per_cm3": 3.4e+20, "valence_top_at": "L", "distance_to_the_next_valence_band_of_its_spin_eV": 0.0, "distance_to_the_valence_top_of_the_other_spin_eV": 0.21}, "structure": {"cell": {"a": 5.231, "c": 9.546}, "sites": [["Cd", "2b", 0, 0, 0], ["Ir", "2c", "1/3", "2/3", 0.25], ["Te", "2d", "2/3", "1/3", 0.25], ["O", "12i", 0.0057, 0.3658, 0.6395]], "relaxed_in": "r²SCAN", "starting_structure": "a calculated one from the Alexandria database"}, "ground_state": {"method": "r²SCAN", "program": "dft", "energy_above_hull_meV_per_atom": 37, "magnetic_order": "ferromagnetic"}, "notes_on_the_results": {"notes": ["The gap of these bands, 0.19 eV, is well under HSE06's, 1.48, but HSE06 can overstate the gaps of such compounds, so either may be the nearer.", "The real crystal may be a metal, without these band edges.", "The remaining notes are on the crystal's structure and ground state.", "A distortion to a lower symmetry strains the crystal by up to 1.0% and shifts atoms by up to 0.05 Å, which is averaged out in the structure that is given.", "Without a U, the gap in r²SCAN of a compound with moments on an open d shell can be several times too narrow."]}, "run_times": {"this_property": ["r²SCAN single point with band energies, 6 runs (18 atoms, 180 k-points, spin-polarised): from 15 s (bands at 1 k-point) to 1.9 min (bands at 320 k-points) on 16 vCPUs (Intel Xeon), summing to 6.4 min.", "BoltzTraP2, band interpolation and Boltzmann transport (18 atoms, 9 bands, 586 irreducible k-points): 8 s on 4 vCPUs (AMD EPYC).", "Together these used 1.7 vCPU-hours."]}}